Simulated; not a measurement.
{"film": "TiSi2", "face": "C54-TiSi₂(131)", "precursor": "TiCl4", "co_reactants": ["SiH3Cl"], "about": "A calculated cycle of thermal atomic layer deposition (ALD), in growth on one face of the film itself, so it says nothing of nucleation on another material. Its values are calculated, and use a measurement only where they say so. The precursor and the process may never have been tried, and volatility wasn't calculated. * marks an adsorbed species, (g) a gas and (s) a solid. Formulas show which atoms are joined, and no multiple bonds.", "caveat": "In rev-vdW-DF2's tests of this slab with Cl, CO and an adatom, a finer k-mesh than the energies' moved an energy of adsorption by up to 0.01 eV (0.8%), a wider cell (where the site was the same) by 0.008 eV (0.5%), and more held layers by 0.01 eV (0.7%), where the percentages are of those energies' mean size. By rev-vdW-DF2's static energies this ending would take up more Si even at the film's Si-poor limit, so a lone fragment here binds to a face that would probably be partly covered. The film is taken to be this form of the crystal, though it may grow in another, or be amorphous.", "series": ["Thermal ALD on C54-TiSi₂(131) with SiH3Cl, in which the metal's precursor changes", "Thermal ALD on C54-TiSi₂(131) from TiCl4, in which the co-reactant changes", "Thermal ALD from TiCl4 and SiH3Cl, in which the film or its face changes"], "conditions": "TiCl4 at 10 Pa for 2 s, then SiH3Cl at 100 Pa for 10 s, each followed by 5 s in vacuum.", "method": {"slab": "The slab was cut from the crystal at rev-vdW-DF2's lattice (a = 4.805, b = 8.267, c = 8.541 Å), and is 7.5 Å thick, with its lowest 50% of atoms held and Si and Ti outermost. In rev-vdW-DF2 its surface energy is 10% above that of the lowest face that was tried, (111), at chemical potentials midway between those of the film's equilibria with its two neighbouring solids.", "dft": "Plane-wave PAW DFT in our DFT code. Each adsorbed fragment and each step was calculated alone on a slab about 11 to 14 Å wide. Learned potentials proposed poses and paths, and rev-vdW-DF2 gave the structures and the adsorbates' harmonic vibrations. r²SCAN+rVV10, optB88-vdW and RPBE are single points on those. optB88-vdW is close kin to rev-vdW-DF2, so their agreement shows little. RPBE has no dispersion, and can leave a molecule unbound on those structures, which acts as a false barrier to its landing, so its kinetics means little for bulky precursors.", "network": "The steps were listed by rule: the loss of each ligand, the scissions of small fragments, chosen transfers of H and of ligands, and the ways to volatile products. A step outside that list may be faster. A metal complex or silane that any of our cycles doses is taken only in the pose in which it lands, even where a step makes it on the face. Some have a form that is lower by 0.2 to about 2 eV, so such a step can be far too slow.", "rates": "Harmonic transition-state theory, on the adsorbates' own modes less a saddle's lowest, with those under 50 cm⁻¹ raised to that, and ideal gases with their full entropy. There's no tunnelling, and equivalent paths count once. Diffusion and a molecule's landing in its adsorbed state are assumed to have no barrier. An atom joins or leaves a solid, with no barrier, as a bare adatom. On a flat face a lone one usually lies well above the solid, so the last ligand may leave more easily at a real step or island. A metal atom can also do so with one of the face's O, as at a kink, and in a further run with one halogen. Either can give etching, which may or may not be real. Where DFT's layers of a compound film's own elements, or of Al or Zn, gather into islands, atoms also pass straight between those and the solids, which can speed etching as well as growth, though a step's values are a lone adatom's. Other atoms first have to leave theirs.", "simulation": "Our own mean-field rate equations, with 15 sites a nm² and nothing fitted to measurements, ran from the clean face for up to 100 cycles. Residues can go on building up for thousands, so even a growth that isn't marked as still changing may later fall, or stop. By-products never return, one with a metal, Si or B but no C or H leaves no faster than its vapour pressure in that functional allows (where it isn't also a reactant, and the calculated solids and 100 Pa of O2 can make it up; RPBE's is often many powers of ten above the others', and can give false etching), and the face keeps its structure. In a cycle, residues stay on top and block the face, and a solid that their chemical potentials favour is only noted. The precursor was also run by itself, on the steps that all its cycles on this face share, and once more with its metal's carbides, nitrides, oxides and phosphides free to grow and one atomic layer of the film within reach. Any carbon of its own can also become graphite, with no barrier, in a third such run, and in no other. In those three its own O, and its N except on a nitride, are crowded as its other fragments are. No other solid has a surface of its own, so the model can miss the growth of an oxide that ends a real window. The cycles ended sooner only where they repeated exactly, or were very slow to integrate. Any others are marked as still changing if their deposit varied by over 5% plus 0.005 atoms a nm² in the last 30, unless they swing. A swing's mean can depend on the time steps. The metal and each calculated compound of the film's two elements can grow, with no barrier to nucleation or to mixing, though a bare metal atom reaches a compound only through its pure solid, and one atomic layer of the earlier film can react in each cycle, or in the whole of a reactant's run by itself. Many windows rest on that depth. Si or B that nothing takes up stays adsorbed, so its dose limits itself by assumption. Bare foreign adatoms that are under 1e-20 a site name no solid, unless the face also holds islands of them, or bare carbon chains.", "crowding": "A fragment's binding weakens as in DFT's layers of it, or of one with the same two or more atoms other than H, and steeply beyond the densest, which a small cell can make too sharp for a large ligand. Any other, and NH3, is raised by the layer's spreading pressure times its van der Waals footprint, and if it's volatile by at most its binding. Any attraction in DFT's layers is left out, unless single atoms gather into islands. A gas with a calculated vapour pressure counts as volatile above 1e-4 Pa, a sharp switch that can itself start or stop the growth. Only this cycle's own layers lend their curves, so another cycle on this face may crowd the same fragment differently. A molecule that may lie on top of the layer takes almost no room, so one that evaporates slowly can pile up past a layer. A metal complex's saddle is raised as its reactants are, and any other by the mean of its two sides. There are no hydrogen bonds between unlike species, so NH3 and H2O are hindered too much. In 5678 of our rev-vdW-DF2 calculations of a fragment or a saddle in a layer of another, made after this rule was chosen, the mean rise was 0.52 eV, and 0.80 eV by this rule, whose mean error was 0.50 eV (77% of the rises' mean size). 40% of those layers were of O, CO, Cl or F, and 75% on pure metals. A full layer can jam, since a step's products need their whole size in it, which can give a false lack of growth. Growth can be very sensitive to those sizes: making one residue 7% smaller cut one cycle's a hundredfold, and giving fragments that differ only in H their own sizes, in place of one, moved some onsets by over 200 K, in several functionals alike. The model also assumes that H crowds only H, that bare metal atoms crowd only each other, that a co-reactant's own O, N, halogen, Si, B, Al or Zn species crowd only each other (but for O beside a halide or oxide precursor), and that all the rest crowd each other. In DFT's layers those groups do crowd each other. The assumption stands in for a real layer's defects and for reactions on top of it, so the groups' amounts can add up to more than a real face holds. One further run has a single group."}, "checks_against_measurements": ["This model missed our pass mark against published processes (70% of each outcome right, and temperatures within 50 K, better than guessing their median and 75% in order). So did an earlier version, whose cases guided its changes. It ran at its own doses, on flat faces, and is fitted to no case, but wasn't built blind to any. Growth counted, self-limited or not, at any temperature that the paper tried, unless one foreign solid stayed favoured. The figures are rev-vdW-DF2's. Its new cases are too few for a pass. Of 6 processes that grew the metal, it grew it in 3, but all of those are just old cases with one more dose. In 6 that grew an oxide or a nitride, it grew no metal, but nothing else either. For 7 precursors, its temperatures of decomposition were a mean 219 K from the published ones (42% of the absolute temperature; +162 K with its sign), or 120 K (23%; +40 K) if their carbon can become graphite, against 85 K for guessing their median. Many of the published ones are only upper bounds, and one is disputed. On the old cases, which are no test of the changes, it grew the metal in 19 of the 24 that did (RPBE in 4, and rev-vdW-DF2 in 2 if every adsorbate crowds every other), and wrongly in 3 of the 11 that didn't. It was off by 78 K (16%; +58 K) in 18 lowest reported temperatures of growth, against 47 K for guessing, and by 267 K (50%; +255 K) in 8 of decomposition, or 126 K (24%; +37 K) with graphite, against 86 K. Temperatures outside 50 to 650 °C count as those ends, and without graphite 9 of the 15 precursors didn't decompose below 650 °C. Most of the processes that grew the metal burn the ligands of Ru, Rh or Ir, and none confirms the model's growth from a chloride, or of a silicide or an aluminide.", "The model also missed our pass mark on published processes for Co, Cu, Ni, Pt, W and four nitrides, with no silicide or aluminide among them. They were listed beforehand, but the model was then changed after runs on closely related cycles, and a few weren't calculated. In rev-vdW-DF2 it grew the metal in 13 of 15 that did (7 if every adsorbate crowds every other, and 4 in RPBE), though two of those were only a Cu precursor's own decomposition. The count stayed at 13 until more of nitrogen's steps were added, which made it 14, but that came after these results had been seen, so the gain is no test. It grew the metal in just 2 of 12 more that had been set aside as poorer tests. It grew a conducting nitride in 2 of 10 that did, and only from 450 °C. Of 28 that gave an oxide, another nitride or nothing, it wrongly grew the conductor in 11 (4 with that crowding), and nothing in 14. With O₂ or O₃ as the only co-reactant, all 12 processes of Co, Cu, Ni and W really gave oxides, but it gave the metal in 7. It was off by a mean 122 K (23% of the absolute temperature; +89 K with its sign) in 11 lowest reported temperatures of growth, most of all on the nitrides, against 79 K for guessing their median. In 11 temperatures of decomposition, many only bounds and none on Cu or Ni, it was off by 264 K (51%; +264 K), or 135 K (26%; +84 K) with graphite, against 66 K. Those figures count as 650 °C the 2 that didn't grow below that, and the 7 that didn't decompose (1 with graphite).", "Against the tabulated enthalpies of 26 whole reactions of 12 precursors (halides, carbonyls and RuO₄), for each molecule of precursor, the mean absolute error was 1.57 eV (47% of the mean size) in rev-vdW-DF2, 1.59 (47%) in r²SCAN+rVV10, 1.94 (57%) in optB88-vdW and 1.76 (52%) in RPBE. Every one was too far uphill in every method, so the methods' spread doesn't show this error. VASP repeated three of them in all but RPBE, and was a further 0.05 to 0.36 eV uphill (2% to 13% of the error). In rev-vdW-DF2, 93 differences between them of over 0.3 eV (5.1 on average) were 15% off, and 95% had the right sign. So rev-vdW-DF2 missed our pass mark (0.5 eV and 15%). For 3 that burn two precursors' ligands, the mean absolute error was 5.53 eV (8.9% of the mean size) in rev-vdW-DF2, 4.46 (7.1%) in r²SCAN+rVV10, 5.67 (9.1%) in optB88-vdW and 4.88 (7.8%) in RPBE. So rev-vdW-DF2 missed our pass mark (the same).", "Against 15 barriers of small molecules on Ru, Rh, Ir and NiAl, derived from measurements (three are those of functionals that match molecular beams, one of them RPBE), the mean absolute error was 0.41 eV (46% of the mean size) in rev-vdW-DF2, 0.50 (55%) in r²SCAN+rVV10, 0.35 (39%) in optB88-vdW and 0.16 (18%) in RPBE. On average rev-vdW-DF2 put the 7 from the gas 0.56 eV (77%) too low, the 5 splittings on the surface 0.29 eV (31%) too low and the 3 recombinations 0.28 eV (22%) too high. In rev-vdW-DF2, 29 differences between them of over 0.2 eV (0.87 on average) were 58% off, and 86% had the right sign. So rev-vdW-DF2 missed our pass mark (0.2 eV and 25%, with differences under 50% off and 85% right in sign). RPBE met it. Trends between faces are barely tested. No measured case had a halogen, a precursor or a large ligand, or was on Mo or a silicide.", "Against 9 binding energies of H, O and small molecules on Ru, Rh and Ir, derived from measurements, the mean absolute error was 0.33 eV (29% of the mean size) in rev-vdW-DF2, 0.49 (43%) in r²SCAN+rVV10, 0.33 (29%) in optB88-vdW and 0.29 (25%) in RPBE. In rev-vdW-DF2, all of them were too strong. RPBE's error is mostly that of NH₃ and two alkanes, which it binds too weakly or not at all. In rev-vdW-DF2, 7 differences between them of over 0.2 eV (0.61 on average) were 25% off, and 100% had the right sign. So rev-vdW-DF2 missed our pass mark (0.2 eV and 25%, with differences under 50% off and 85% right in sign). Trends between faces are barely tested. No measured case had a halogen, a precursor or a large ligand, or was on Mo or a compound."], "this_network": {"fragments": 25, "steps": {"with a saddle": 27, "with no saddle on their lowest proposed path": 2, "with an estimated top": 1, "dropped, since a fragment of theirs falls apart by itself": 2, "left out for want of a value": 1}, "layers": 7, "left_out": ["SiCl* + H* → HCl* + Si*"]}, "how_steps_are_given": "Each functional's list is the reaction energy and the barrier (electronic, in eV), and log10 of the rate constant per second at 200, 300 and 400 °C. All are for the bare face, and count from reactants that lie apart, so crowding changes them. A rate is the constant times each reactant's coverage, and a landing's is for one site at its dose's pressure. The bonds and the prefactor are rev-vdW-DF2's, and the prefactor goes with the electronic barrier at 300 °C. The lists of fastest steps rank only scissions, chosen transfers and desorption, and not additions or most other reverse steps, which may be faster.", "cycle": {"simulation": "rev-vdW-DF2's at 425 °C", "outcome": "self-limited growth", "its last cycle's balance for each Ti atom, to two figures, without traces but with side reactions, which an endless supply of gas can make huge": "30 TiCl4(g) + 36 SiH3Cl(g) → TiSi2(s) + 29 TiCl3(g) + 34 SiCl2(g) + 53 H2(g) + 1.5 HCl(g)", "doubt": "For its gases to leave at 425 °C, the model's crowding has to weaken their binding: TiCl3's by at least 1.7 eV. On a real face they may stay, or react in another way.", "route": "One closed route along that cycle's net flows, for one unit of TiSi2. Others run beside it, so its net reaction needn't be the balance.", "net": {"reaction": "TiCl4(g) + 8 SiH3Cl(g) → TiSi2(s) + 6 SiCl2(g) + 12 H2(g)", "electronic energy, and free energy at 200, 300 and 400 °C with each gas at 1 bar, in eV": {"rev-vdW-DF2": [7.57, 1.69, 0.61, -0.49], "r²SCAN+rVV10": [9.85, 3.96, 2.88, 1.78], "optB88-vdW": [8.15, 2.27, 1.19, 0.09], "RPBE": [8.06, 2.18, 1.09, 0.0]}, "agreement": "The functionals agree on the sign at 300 °C, where they differ by up to 2.27 eV, or 157% of its mean size.", "by_other_methods": {"about": "Enthalpy at 298 K, partly from measurement. The gases and the solid's free atoms are in each method, in Gaussians, with rev-vdW-DF2's vibrations. The atoms condense by their elements' measured enthalpies of sublimation (CRC Handbook, 2000), and a compound forms from its elements in rev-vdW-DF2. It has no spin–orbit coupling, whose lowering of a heavy atom would put deposition further downhill. No rate or simulation uses it. Against the tabulated enthalpies of 12 reductions of gaseous halides and oxides by H₂, the mean absolute error was 0.46 eV (20% of the mean size) in ωB97M-V, 0.55 (23%) in ωB97M(2) and 0.35 (15%) in CCSD(T). So ωB97M-V missed our pass mark (0.5 eV and 15%). On the 26 reactions by which the slabs' methods were checked, the mean absolute error was 0.72 eV (21% of the mean size) in ωB97M-V, 0.85 (25%) in ωB97M(2) and 0.32 (9.4%) in CCSD(T). On the 3 that burn ligands, the mean absolute error was 1.68 eV (2.7% of the mean size) in ωB97M-V, 1.68 (2.7%) in ωB97M(2) and 0.32 (2.1%) in CCSD(T) (on the 1 that gave a value). No scored case had Rh or Ir.", "enthalpy_at_25_°C_eV": {"CCSD(T)": 7.79, "ωB97M-V": 6.89, "ωB97M(2)": 7.8}}}, "doses": [{"dose": "TiCl4", "sum": "TiCl4(g) + 1/2 Si* → TiCl3* + 1/2 SiCl2(g)", "steps": [{"step": "TiCl4(g) → TiCl4*", "rev-vdW-DF2": [-3.29, 0.0, 3.8, 3.7, 3.7], "r²SCAN+rVV10": [-3.49, 0.0, 3.8, 3.7, 3.7], "optB88-vdW": [-3.26, 0.0, 3.8, 3.7, 3.7], "RPBE": [-1.53, 0.0, 3.8, 3.7, 3.7]}, {"step": "TiCl4* → TiCl3* + Cl*, with no saddle by assumption", "note": "Many starts of TiCl4* fell apart as they relaxed on the learned potential PET-MAD, so the simulation lets it split and rejoin with no saddle, beside any path that has one. DFT didn't test that.", "reaction_energy_eV": {"rev-vdW-DF2": -1.0, "r²SCAN+rVV10": -1.05, "optB88-vdW": -1.11, "RPBE": -1.45}}, {"step": "Cl* + Si* → SiCl*", "times": "1/2", "rev-vdW-DF2": [1.02, 1.03, 1.0, 3.0, 4.3], "r²SCAN+rVV10": [0.97, 0.98, 1.5, 3.3, 4.6], "optB88-vdW": [1.07, 1.07, 0.5, 2.6, 4.0], "RPBE": [0.91, 0.93, 2.1, 3.8, 5.1], "bonds_at_the_saddle": "Si–Cl 2.11 Å", "log10_prefactor": 12.0}, {"step": "SiCl* + Cl* → SiCl2*", "times": "1/2", "rev-vdW-DF2": [0.21, 0.23, 9.3, 9.7, 10.0], "r²SCAN+rVV10": [0.21, 0.23, 9.2, 9.7, 10.0], "optB88-vdW": [0.27, 0.27, 8.8, 9.3, 9.7], "RPBE": [0.42, 0.43, 7.2, 8.0, 8.5], "bonds_at_the_saddle": "Si–Cl 2.56 Å", "log10_prefactor": 11.7}, {"step": "SiCl2* → SiCl2(g)", "times": "1/2", "rev-vdW-DF2": [3.43, 3.43, -18.3, -12.2, -7.9], "r²SCAN+rVV10": [3.86, 3.86, -23.0, -16.0, -11.1], "optB88-vdW": [3.34, 3.34, -17.4, -11.4, -7.2], "RPBE": [2.53, 2.53, -8.8, -4.3, -1.1], "log10_prefactor": 18.0}]}, {"dose": "SiH3Cl", "sum": "TiCl3* + 8 SiH3Cl(g) → TiSi2(s) + 11/2 SiCl2(g) + 12 H2(g) + 1/2 Si*", "steps": [{"step": "TiCl3* → TiCl2* + Cl*", "rev-vdW-DF2": [-0.17, 0.72, 4.7, 6.1, 7.0], "r²SCAN+rVV10": [-0.11, 0.82, 3.7, 5.2, 6.3], "optB88-vdW": [-0.17, 0.77, 4.2, 5.6, 6.6], "RPBE": [-0.16, 0.88, 3.0, 4.7, 5.8], "bonds_at_the_saddle": "Ti–Cl 3.29 Å", "log10_prefactor": 12.4}, {"step": "SiH3Cl(g) → SiH3Cl*", "times": "8", "rev-vdW-DF2": [-1.58, 0.0, 5.0, 5.0, 4.9], "r²SCAN+rVV10": [-1.61, 0.0, 5.0, 5.0, 4.9], "optB88-vdW": [-1.51, 0.0, 5.0, 5.0, 4.9], "RPBE": [-0.7, 0.0, 5.0, 5.0, 4.9]}, {"step": "TiCl2* → TiCl* + Cl*", "rev-vdW-DF2": [0.85, 1.15, 0.5, 2.7, 4.2], "r²SCAN+rVV10": [0.92, 1.27, -0.7, 1.6, 3.3], "optB88-vdW": [0.84, 1.16, 0.4, 2.6, 4.1], "RPBE": [0.79, 1.19, 0.1, 2.3, 3.9], "bonds_at_the_saddle": "Ti–Cl 3.40 Å", "log10_prefactor": 12.8}, {"step": "SiH3Cl* → SiH2Cl* + H*", "times": "8", "rev-vdW-DF2": [-0.27, 0.02, 13.0, 13.1, 13.1], "r²SCAN+rVV10": [-0.38, 0.01, 13.0, 13.1, 13.1], "optB88-vdW": [-0.2, 0.03, 13.0, 13.0, 13.0], "RPBE": [-0.37, 0.01, 13.0, 13.1, 13.1], "bonds_at_the_saddle": "Si–H 1.91 Å", "log10_prefactor": 13.2}, {"step": "SiH2Cl* → SiHCl* + H*", "times": "8", "rev-vdW-DF2": [-0.27, 0.35, 10.2, 10.8, 11.2], "r²SCAN+rVV10": [-0.26, 0.39, 9.8, 10.4, 10.9], "optB88-vdW": [-0.25, 0.38, 9.9, 10.5, 10.9], "RPBE": [-0.1, 0.35, 10.2, 10.8, 11.2], "bonds_at_the_saddle": "Si–H 2.16 Å", "log10_prefactor": 13.9}, {"step": "SiHCl* → SiH* + Cl*", "times": "5/2", "rev-vdW-DF2": [-0.63, 0.0, 12.4, 12.4, 12.4], "r²SCAN+rVV10": [-0.56, 0.0, 12.4, 12.4, 12.4], "optB88-vdW": [-0.69, 0.0, 12.4, 12.4, 12.4], "RPBE": [-0.66, 0.0, 12.4, 12.4, 12.4], "bonds_at_the_saddle": "Si–Cl 2.35 Å", "log10_prefactor": 12.4}, {"step": "SiHCl* → SiCl* + H*", "times": "11/2", "note": "In DFT further bonds parted beyond its top.", "rev-vdW-DF2": [0.33, 0.37, 9.5, 10.2, 10.6], "r²SCAN+rVV10": [0.37, 0.49, 8.3, 9.2, 9.8], "optB88-vdW": [0.33, 0.38, 9.4, 10.1, 10.5], "RPBE": [0.2, 0.4, 9.2, 9.9, 10.4], "bonds_at_the_saddle": "Si–H 2.22 Å", "log10_prefactor": 13.4}, {"step": "TiCl* → Ti* + Cl*", "rev-vdW-DF2": [0.63, 0.82, 3.6, 5.2, 6.2], "r²SCAN+rVV10": [0.68, 0.88, 3.0, 4.7, 5.8], "optB88-vdW": [0.6, 0.81, 3.7, 5.2, 6.3], "RPBE": [0.62, 0.87, 3.2, 4.8, 5.9], "bonds_at_the_saddle": "Ti–Cl 5.00 Å", "log10_prefactor": 12.4}, {"step": "SiCl* + Cl* → SiCl2*", "times": "11/2", "values": "as above"}, {"step": "SiCl2* → SiCl2(g)", "times": "11/2", "values": "as above"}, {"step": "SiH* → Si* + H*", "times": "5/2", "rev-vdW-DF2": [-0.06, 0.19, 11.5, 11.9, 12.1], "r²SCAN+rVV10": [-0.04, 0.22, 11.2, 11.6, 11.8], "optB88-vdW": [-0.04, 0.22, 11.2, 11.6, 11.8], "RPBE": [-0.04, 0.19, 11.6, 11.9, 12.1], "bonds_at_the_saddle": "Si–H 1.98 Å", "log10_prefactor": 13.5}, {"step": "2 H* → H2*", "times": "12", "rev-vdW-DF2": [0.09, 0.53, 7.7, 8.7, 9.4], "r²SCAN+rVV10": [0.08, 0.51, 8.0, 8.9, 9.5], "optB88-vdW": [0.07, 0.58, 7.2, 8.2, 9.0], "RPBE": [0.02, 0.5, 8.0, 8.9, 9.6], "bonds_at_the_saddle": "H–H 1.12 Å", "log10_prefactor": 13.3}, {"step": "H2* → H2(g)", "times": "12", "rev-vdW-DF2": [0.39, 0.39, 10.4, 10.9, 11.3], "r²SCAN+rVV10": [0.43, 0.43, 9.9, 10.5, 11.0], "optB88-vdW": [0.38, 0.38, 10.4, 11.0, 11.3], "RPBE": [0.17, 0.17, 12.7, 12.8, 12.9], "log10_prefactor": 14.3}, {"step": "Ti* → Ti(s)", "reaction_energy_eV": {"rev-vdW-DF2": -0.28, "r²SCAN+rVV10": -0.21, "optB88-vdW": -0.27, "RPBE": -0.27}}, {"step": "1/2 Ti(s) + Si* → 1/2 TiSi2(s)", "times": "2", "reaction_energy_eV": {"rev-vdW-DF2": -0.21, "r²SCAN+rVV10": -0.22, "optB88-vdW": -0.13, "RPBE": -0.18}}]}]}, "competing_reactions": {"fastest_steps_of_each_reactant_and_ligand": {"TiCl4*": [{"step": "TiCl4* → TiCl3* + Cl*, with no saddle by assumption", "values": "as above"}, {"step": "TiCl4* → TiCl3* + Cl*", "rev-vdW-DF2": [-1.0, 0.14, 11.3, 11.6, 11.7], "r²SCAN+rVV10": [-1.05, 0.19, 10.7, 11.1, 11.3], "optB88-vdW": [-1.11, 0.08, 11.8, 12.0, 12.1], "RPBE": [-1.45, 0.0, 13.0, 13.1, 13.1], "bonds_at_the_saddle": "Ti–Cl 3.65 Å", "log10_prefactor": 12.8}, {"step": "TiCl4* + Si* → TiCl3* + SiCl*", "rev-vdW-DF2": [0.02, 0.92, 3.0, 4.7, 5.9], "r²SCAN+rVV10": [-0.09, 1.03, 1.8, 3.8, 5.1], "optB88-vdW": [-0.05, 0.89, 3.3, 5.0, 6.2], "RPBE": [-0.54, 0.73, 5.1, 6.4, 7.4], "bonds_at_the_saddle": "Ti–Cl 3.41 Å, Cl–Si 2.55 Å", "log10_prefactor": 12.8}, {"step": "TiCl4* → TiCl4(g)", "rev-vdW-DF2": [3.29, 3.29, -16.9, -11.0, -6.9], "r²SCAN+rVV10": [3.49, 3.49, -19.1, -12.8, -8.4], "optB88-vdW": [3.26, 3.26, -16.6, -10.7, -6.6], "RPBE": [1.53, 1.53, 1.8, 4.4, 6.3], "log10_prefactor": 17.9}], "SiH3Cl*": [{"step": "SiH3Cl* → SiH2Cl* + H*", "values": "as above"}, {"step": "SiH3Cl* → SiH3* + Cl*", "rev-vdW-DF2": [-1.11, 0.21, 10.6, 11.0, 11.2], "r²SCAN+rVV10": [-1.25, 0.2, 10.7, 11.0, 11.3], "optB88-vdW": [-1.12, 0.19, 10.8, 11.1, 11.4], "RPBE": [-1.19, 0.2, 10.6, 11.0, 11.3], "bonds_at_the_saddle": "Si–Cl 3.07 Å", "log10_prefactor": 12.8}, {"step": "SiH3Cl* → SiH3Cl(g)", "rev-vdW-DF2": [1.58, 1.58, -0.1, 2.8, 4.7], "r²SCAN+rVV10": [1.61, 1.61, -0.4, 2.5, 4.5], "optB88-vdW": [1.51, 1.51, 0.7, 3.4, 5.2], "RPBE": [0.7, 0.7, 9.3, 10.5, 11.3], "log10_prefactor": 16.7}]}, "the_precursor_alone": {"about": "One dose and purge of the precursor on the clean face at 400 °C, in rev-vdW-DF2's simulation.", "gases_given_off_less_taken_up_per_nm2": {"TiCl4(g)": -7.8, "TiCl3(g)": 5.0, "SiCl2(g)": 0.12}, "left_on_each_nm2": {"SiCl2*": 3.3, "TiCl3*": 3.0, "Si*": 1.6, "Cl*": 0.064}, "doubt": "For its gases to leave at 400 °C, the model's crowding has to weaken their binding: TiCl3's by at least 1.8 eV. On a real face they may stay, or react in another way.", "one_of_its_routes": "1/2 TiSi2(s) + TiCl4(g) → 1/2 TiSi(s) + TiCl3(g) + 1/2 SiCl2*", "steps": [{"step": "TiCl4(g) → TiCl4*", "values": "as above"}, {"step": "TiCl4* → TiCl3* + Cl*, with no saddle by assumption", "values": "as above"}, {"step": "TiCl3* → TiCl3(g)", "rev-vdW-DF2": [4.41, 4.41, -28.2, -20.2, -14.6], "r²SCAN+rVV10": [4.48, 4.48, -29.0, -20.9, -15.2], "optB88-vdW": [4.41, 4.41, -28.2, -20.2, -14.7], "RPBE": [3.15, 3.15, -14.9, -9.2, -5.3], "log10_prefactor": 18.5}, {"step": "TiSi2(s) → TiSi(s) + Si*", "times": "1/2", "reaction_energy_eV": {"rev-vdW-DF2": -0.51, "r²SCAN+rVV10": -0.6, "optB88-vdW": -0.61, "RPBE": -0.53}}, {"step": "Cl* + Si* → SiCl*", "times": "1/2", "values": "as above"}, {"step": "SiCl* + Cl* → SiCl2*", "times": "1/2", "values": "as above"}]}, "by_thermodynamics": {"about": "Each reactant's most favourable overall reaction by itself or with the film, whatever its rate, among the calculated solids and this network's gases, by rev-vdW-DF2's free energy at 300 °C.", "TiCl4": "none", "SiH3Cl": {"reaction": "1/4 TiSi2(s) + SiH3Cl(g) → 3/2 Si(s) + 1/4 TiCl4(g) + 3/2 H2(g)", "electronic energy, and free energy at 200, 300 and 400 °C with each gas at 1 bar, in eV": {"rev-vdW-DF2": [-0.28, -0.62, -0.68, -0.75], "r²SCAN+rVV10": [-0.23, -0.58, -0.64, -0.7], "optB88-vdW": [-0.35, -0.69, -0.76, -0.82], "RPBE": [-0.1, -0.44, -0.5, -0.57]}, "agreement": "The functionals agree on the sign at 300 °C, where they differ by up to 0.26 eV, or 40% of its mean size."}}, "decomposition_in_the_gas": {"method": "Single points in Gaussian bases in our DFT code, on PBE0-D3(BJ) structures, for the single steps that a search with the learned potential OrbMol-v2 found likeliest. Saddles have transition-state theory's rates, and bonds that break without one a ceiling, from rejoining at every collision. The rates are for 10 Pa of the vapour in 100 Pa of N2, and are forward ones alone, so less is lost where the products rejoin. Surfaces, chains and routes of several steps aren't counted, and can be far faster. Against 5 measured rates of silanes' and aluminium alkyls' eliminations at high pressure, the rates were off by a mean factor of 18.1 in ωB97M-V, 19.8 in PBE0-D3(BJ) and 86.0 in r²SCAN-D4. As free-energy barriers, in ωB97M-V, 8 differences between them of over 0.2 eV (0.68 on average) were 29% off, and 100% had the right sign. So ωB97M-V missed our pass mark (tenfold, with differences under 50% off and 85% right in sign). No transition metal's rate was checked, nor the slowing at low pressure. These rates aren't in the simulation.", "TiCl4": {"fastest_at_400_°C": "TiCl4 → TiCl3 + Cl", "log10 of a ceiling on the calculated channels' forward rate per second at 200, 300 and 400 °C": {"ωB97M-V": [-22.1, -15.8, -11.4], "PBE0-D3(BJ)": [-23.9, -17.2, -12.6], "r²SCAN-D4": [-27.6, -20.2, -15.1], "ωB97M(2)": [-24.8, -17.9, -13.2], "CCSD(T)": [-24.4, -17.6, -13.0]}}, "SiH3Cl": {"fastest_at_400_°C": "SiH3Cl → SiHCl + H2", "log10 of the calculated channels' forward rate per second at 200, 300 and 400 °C": {"ωB97M-V": [-16.1, -11.2, -7.7], "PBE0-D3(BJ)": [-14.9, -10.2, -6.9], "r²SCAN-D4": [-14.4, -9.8, -6.6], "ωB97M(2)": [-17.2, -12.1, -8.5], "CCSD(T)": [-16.5, -11.5, -8.0]}}}}, "simulated_growth": {"about": "Simulated every 25 °C. Growth is the metal's atoms a nm² in the last cycle, and counts from 0.15. It's unlimited, as in chemical vapour deposition, if it's over 30 or if a dose of the precursor by itself still deposits over a quarter as much after 200 to 1,900 s of it, on the shared steps, which lack any traps or routes that this cycle's add. That deposit may then still be changing, by tenfold or more. What one reactant deposits otherwise is named at about that share, and etching is a net loss of the metal. Such rates assume an endless supply of gas. Self-limited growth needn't be saturated, since the cycle may clear the residues that stop a reactant by itself. A window is where growth is self-limited, the metal's share of the deposit is within 9 at.% of the film's, the precursor doesn't go on depositing with its residues, and no foreign solid is named. One is named only if it's favoured at the end of every dose (in unlimited growth, of the precursor's), among the elements and the incomplete set of compounds, nearly all binary, that were calculated. The face also has to hold over one atom a nm² of each of its foreign elements, even if only in whole ligands, so a solid may be favoured within a window too. Of several, the one that gains most for each of its atoms is named, though another may be more stable. All four functionals put every checked deposition from a halide, a carbonyl or RuO4 too far uphill, by about half of its enthalpy's mean size, so a lack of growth, or etching, may be false even where they agree.", "doubt": "Whether the film grows up to 400 °C in rev-vdW-DF2 is reversed if a metal atom can join or leave the film with one halogen, as at a kink. Near or below the simulated amounts of Si*, DFT's layers rebuild the face or react, so their saturation is unsure, and a real face may go on reacting.", "rev-vdW-DF2": {"outcomes": {"50 to 400 °C": "no growth of TiSi2", "425 to 500 °C": "self-limited growth", "525 °C": "no growth of TiSi2; a dose converts or removes nearly all of the main solid within reach, so the amounts may depend on that assumed depth", "550 to 650 °C": "etching; a dose converts or removes nearly all of the main solid within reach, so the amounts may depend on that assumed depth"}, "°C": [100, 150, 200, 250, 300, 350, 400], "Ti in a cycle": [0, 0, 0, 0, 0, 0, 0.092], "Si in a cycle": [0, 0, 0, 0, 0, 0.0075, 0.18], "Ti from the precursor alone": [0, 0, 0, 0, 0, -0.06, "etches all within reach"], "at_400_°C_where_the_cycles_give_no_growth": {"left_on_each_nm2": {"Si*": 17, "TiCl3*": 2.5, "TiCl2*": 0.37, "Cl*": 0.29}, "most_limiting_step": "TiCl* → Ti* + Cl*, in the dose and purge of SiH3Cl. Its barrier on the bare face is 0.82 eV. Made ten times faster both ways, it raises the growth a few cycles later from 0.092 to 0.38, the most of 13 tried that pile up no residue. Over the last 20 of 200 more cycles the mean growth is 0.38 with that haste, and 0.092 without. It makes a bare adatom, which real growth may not need."}}, "r²SCAN+rVV10": {"outcomes": {"50 to 450 °C": "no growth of TiSi2", "475 °C": "etching", "500 to 650 °C": "etching; a dose converts or removes nearly all of the main solid within reach, so the amounts may depend on that assumed depth"}, "°C": [100, 150, 200, 250, 300, 350, 400], "Ti in a cycle": [0, 0, 0, 0, 0, 0, 0], "Si in a cycle": [0, 0, 0, 0, 0, 0, 0], "Ti from the precursor alone": [0, 0, 0, 0, 0, -0.014, "etches all within reach"], "at_400_°C_where_the_cycles_give_no_growth": {"left_on_each_nm2": {"Si*": 17, "TiCl3*": 2.7, "Cl*": 0.29, "TiCl2*": 0.11}, "most_limiting_step": "TiCl* → Ti* + Cl*, in the dose and purge of SiH3Cl. Its barrier on the bare face is 0.88 eV. Made ten times faster both ways, it raises the growth a few cycles later from 0.0016 to 0.014, the most of 15 tried that pile up no residue. Over the last 20 of 200 more cycles the mean growth is 0.014 with that haste, and 0.0016 without. It makes a bare adatom, which real growth may not need."}}, "optB88-vdW": {"outcomes": {"50 to 400 °C": "no growth of TiSi2", "425 to 450 °C": "self-limited growth", "475 °C": "self-limited growth; a dose converts or removes nearly all of the main solid within reach, so the amounts may depend on that assumed depth", "500 °C": "no growth of TiSi2; a dose converts or removes nearly all of the main solid within reach, so the amounts may depend on that assumed depth", "525 to 650 °C": "etching; a dose converts or removes nearly all of the main solid within reach, so the amounts may depend on that assumed depth"}, "°C": [100, 150, 200, 250, 300, 350, 400], "Ti in a cycle": [0, 0, 0, 0, 0, 0, 0.062], "Si in a cycle": [0, 0, 0, 0, 0, 0.0083, 0.12], "Ti from the precursor alone": [0, 0, 0, 0, 0, -0.11, "etches all within reach"], "at_400_°C_where_the_cycles_give_no_growth": {"left_on_each_nm2": {"Si*": 16, "TiCl3*": 2.5, "TiCl2*": 0.33, "Cl*": 0.27}, "most_limiting_step": "TiCl* → Ti* + Cl*, in the dose and purge of SiH3Cl. Its barrier on the bare face is 0.81 eV. Made ten times faster both ways, it raises the growth a few cycles later from 0.062 to 0.31, the most of 13 tried that pile up no residue. Over the last 20 of 200 more cycles the mean growth is 0.31 with that haste, and 0.062 without. It makes a bare adatom, which real growth may not need."}}, "RPBE": {"outcomes": {"50 to 325 °C": "no growth of TiSi2", "400 to 650 °C": "etching; a dose converts or removes nearly all of the main solid within reach, so the amounts may depend on that assumed depth"}, "°C": [100, 150, 200, 250, 300, 350, 400], "Ti in a cycle": [0, 0, 0, 0, 0, 0.16, -1.1], "Si in a cycle": [0, 0, 0, 0, 0, 0.32, -2.1], "Ti from the precursor alone": [0, 0, 0, -0.01, "etches all within reach", "etches all within reach", "etches all within reach"], "at_325_°C_where_the_cycles_give_no_growth": {"left_on_each_nm2": {"Si*": 14, "TiCl3*": 1.1, "Cl*": 0.88, "TiCl2*": 0.82}, "most_limiting_step": "TiCl* → Ti* + Cl*, in the dose and purge of SiH3Cl. Its barrier on the bare face is 0.87 eV. Made ten times faster both ways, it raises the growth a few cycles later from 0.023 to 0.15, the most of 13 tried that pile up no residue. Over the last 20 of 200 more cycles the mean growth is 0.15 with that haste, and 0.023 without. It makes a bare adatom, which real growth may not need."}}, "rev-vdW-DF2, if every adsorbate crowds every other": {"50 to 650 °C": "no growth of TiSi2"}}, "one_simulated_cycle": {"about": "Cycle 5 of rev-vdW-DF2's simulation at 425 °C, on each nm². Only the largest amounts are given.", "doses": [{"dose": "TiCl4", "gases_given_off_less_taken_up": {"TiCl4(g)": -11, "TiCl3(g)": 10, "SiCl2(g)": 4.9}, "left_after_its_purge": {"Si*": 11, "TiCl3*": 3.0, "SiCl2*": 0.66, "Cl*": 0.076}, "change_in_solids": {"TiSi2(s)": -0.066, "TiSi(s)": 0.038}}, {"dose": "SiH3Cl", "gases_given_off_less_taken_up": {"H2(g)": 18, "SiH3Cl(g)": -12, "SiCl2(g)": 6.8, "HCl(g)": 0.53, "TiCl4(g)": 0.23}, "left_after_its_purge": {"Si*": 17, "TiCl3*": 2.0, "Cl*": 0.78, "TiCl2*": 0.37}, "change_in_solids": {"TiSi2(s)": 0.41, "TiSi(s)": -0.038}}]}, "simulated_window_up_to_400_°C": {"rev-vdW-DF2": "none", "r²SCAN+rVV10": "none", "optB88-vdW": "none", "RPBE": "350 to 375 °C", "agreement": "The functionals disagree on whether there is one.", "rev-vdW-DF2, if every adsorbate crowds every other": "none", "rev-vdW-DF2, if the steps whose tops weren't found have no barrier": "none", "rev-vdW-DF2, if a metal atom can join or leave the film with one halogen, as at a kink": "325 to 400 °C"}}